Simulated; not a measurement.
{"formula": "SrSnO3", "space_group": "Imma", "property": "barrier to an ion's migration", "of": {"ion": "Sr", "charge": 2, "mechanism": "vacancy", "path": "the easiest that leads in all three directions"}, "method": {"name": "r²SCAN in a supercell, on paths from nudged elastic bands in the learned potential PET-MAD", "program": "The DFT code, with UPET 0.3.1 and ASE 3.30 for the paths", "known_error": "For doubly charged ions in crystals without moments we have compared only four barriers with measurements, which plain r²SCAN missed by 0.1 to 0.3 eV, three of them too low; the highest of those barriers is about 2.7 eV."}, "notes": ["The barrier is the least energy, above the lowest form of one isolated vacancy, at which the hops that were found join into one network in three directions. The energy to make the vacancy, its binding to other defects, and zero-point motion are left out.", "The supercell has 80 atoms and repeats every 11.4 Å, with the crystal's lattice held. The vacancy is made by removing Sr²⁺, against a uniform background charge, so no polaron goes with it.", "The potential's own values and the size corrections come from structures that the learned potential PET-MAD relaxed and DFT didn't. The potential was trained on r²SCAN, and has no notion of charge.", "Each energy has its own size correction, for the strain between the defect and its periodic copies, which the potential finds in a cell of 320 atoms. By a sum over point charges, the charge's interaction with its copies makes the barrier too high by about 0.8 eV divided by the static permittivity, which wasn't calculated.", "Fixed settings of the search for hops, unless a run says otherwise: BFGS relaxes the defect's forms to 0.015 eV/Å or for 150 steps, whichever comes first. A band starts with 5 to 9 images between its ends, and has springs of 1 eV/Å² and the improved tangent. FIRE moves it to 0.3 eV/Å or for 25 steps, and then, with its top image climbing and looser limits for the others, to 0.04 eV/Å or for 80 steps. A band that passes a resting place is split there. A top image that hasn't settled is then moved on its own, by BFGS. A hop is given up if its ends relax to other places, if over 0.12 eV/Å is left on its top image, or if an atom jumps over 2.2 Å between images. In a larger cell BFGS relaxes each form and saddle to 0.01 eV/Å or for 110 steps, with a saddle kept from moving along its band. Any band still running 120 minutes into the search is stopped, and so is any relaxation at 180 minutes.", "Fixed settings of DFT's correction of a hop: it takes up to 10 quasi-Newton steps, which start from the potential's force constants and move no atom over 0.2 Å. They end once the next is predicted to change the energy by under 0.02 eV, or 0.06 after the last that is allowed, and that change is added. A saddle whose first forces reach 0.15 eV/Å (rms) is also tested by a step off it.", "The values leave out spin–orbit coupling.", "The remaining notes are on the crystal's structure and ground state.", "The gap in r²SCAN is typically 20 to 30% too narrow, by our tests."], "caution": "Some of these results are doubtful; see the notes after them.", "structure": {"cell": {"a": 5.717, "b": 8.05, "c": 5.763}, "sites": [["Sr", "4e", 0, 0.25, 0.4927], ["Sn", "4a", 0, 0, 0], ["O", "4e", 0, 0.25, 0.9267], ["O", "8g", 0.25, 0.0402, 0.25]], "relaxed_in": "r²SCAN", "starting_structure": "a calculated one from the Materials Project"}, "values": {"barrier_in_all_three_directions_eV": 3.72, "hops_calculated_in_DFT": [{"between": "two Sr sites", "length_Å": 4.03, "direction": "along b", "saddle_above_the_lowest_form_eV": 3.46}, {"between": "two Sr sites", "length_Å": 4.12, "direction": "along ⟨101⟩", "saddle_above_the_lowest_form_eV": 3.72}, {"between": "two Sr sites", "length_Å": 4.0, "direction": "along ⟨101⟩", "saddle_above_the_lowest_form_eV": 3.74}], "neighbours_of_the_moving_ion": {"at_the_limiting_saddle": "4 O at 2.27 to 2.35 Å and 4 Sn at 3.00 Å", "nearest_other_atom_there": "O at 3.24 Å", "nearest_O_there_had_they_not_moved": "1.71 to 2.34 Å", "nearest_O_when_it_is_on_its_lattice_site": "7 at 2.50 to 2.90 Å"}, "size_correction_in_the_barrier_eV": -0.06, "by_the_learned_potential_alone": {"barrier_in_all_three_directions_eV": 3.73, "energies_along_the_limiting_hop_without_size_correction_eV": [0.0, 0.26, 0.98, 2.62, 3.79, 3.03, 1.61, 0.44, 0.0], "limiting_hop_bows_by_Å": 0.2}}, "ground_state": {"method": "r²SCAN", "program": "dft", "energy_above_hull_meV_per_atom": 0, "magnetic_order": "none"}, "notes_on_the_results": {"notes": ["In PET-MAD the perfect supercell is slightly unstable: relaxed from small random shifts, its atoms end up to 0.26 Å from their sites, and its energy falls by 3.8 meV per atom, or 0.30 eV in all. The hops are those of the distorted supercell, with one of each kind standing for the rest.", "For the vacancy, DFT's energy is that of a structure which the potential relaxed and DFT didn't, since DFT's forces on it were already small.", "On the potential's vacancy and saddle, r²SCAN found forces of 0.07 eV/Å (rms). Relaxing the saddle in r²SCAN moved atoms by up to 0.03 Å. That took 1 step for the saddle.", "The easiest path, which crosses the crystal along b, takes 3.46 eV, by a calculation that rests partly on structures which only the potential relaxed.", "The potential's own barrier is rough, as any over 3 eV is, since a potential learns few cells that are so squeezed.", "In the supercell the potential has 3.60 eV for the saddle that limits its own easiest path, and on the same structures, with no atom moved, a second potential, PET-OMat, has 3.46 eV.", "The search follows a limited number of forms and hops, and can miss a lower path. Of 6 candidate hops, 3 were followed to a saddle."]}, "run_times": {"this_property": ["The learned potential PET-MAD, relaxations and nudged elastic bands for a vacancy's hops (79 atoms, at least 3 paths, minima and saddles relaxed again with 319 atoms): 2.3 min on 16 vCPUs (Intel Xeon).", "The learned potential PET-MAD, finite-difference Hessian to precondition DFT's steps, 4 runs (79 atoms): 1.8 to 2.1 min each on 4 vCPUs (AMD EPYC), summing to 7.5 min.", "r²SCAN single point, 7 runs (79 atoms, 1 k-point, charged cell): 43 to 58 s each on 4 vCPUs, summing to 6.0 min.", "Together these used 90 vCPU-minutes."]}}